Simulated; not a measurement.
{"formula": "FeInO3", "space_group": "P6_3/mmc", "property": "lattice thermal conductivity", "of": {"temperature_K": 300}, "method": {"name": "the phonons' Boltzmann equation with three-phonon, four-phonon and isotope scattering but none by spins, and wave-like tunnelling between branches, on forces from r²SCAN+U", "program": "The DFT code, phono3py 4.13 and FourPhonon 1.3, with our own scripts for the force constants", "known_error": "In our test of r²SCAN near 300 K on 44 crystals that are bonded in three dimensions, it lay typically 13% above single crystals' measured values and 50% above polycrystals', and one in ten was off by a factor of 2. None of those was a metal or a magnet, or held hydrogen."}, "notes": ["The crystal is taken as perfectly ordered, and any mixing of its elements on one kind of site, as in a solid solution, would usually lower the conductivity, and greatly if their masses differ widely.", "The conductivity is a mean over directions, for the perfect lattice as it is at 0 K, whether or not that survives to this temperature.", "The force constants were fitted to the forces in 18 randomly displaced supercells, with Born charges found by perturbation theory with PBEsol+U, on the crystal as relaxed in that, with a U of 3.5 eV on Fe.", "The strongest bonds set the cubic forces' share, which says little of a loosely held atom.", "The carriers' medians are weighted by the heat that each mode carries, and that of the free path needn't be the product of the other two. These medians follow whichever modes still carry the heat, so more scattering can raise them.", "Branches are counted from the lowest at each wavevector.", "The phonons' mesh has 1,125 wavevectors, and a listed mode's share of the heat is that of all its equivalent wavevectors together. The modes nearest Γ also stand for the longer waves that the mesh misses, so their shares, and those of the lowest frequencies, depend on the mesh.", "Tunnelling between branches is in the conductivity, and is left out of the shares of the heat and of the medians.", "The grains' walls are taken to scatter every phonon. The values by axis within one grain have the bulk crystal's tunnelling.", "An element's sites are numbered in the order in which the structure lists them.", "The heat capacity and the diffusivity too are the vibrations' alone.", "Wavevectors q are in the reciprocal axes of the conventional cell.", "The remaining notes are on the crystal's structure and ground state.", "In our tests on oxides, the gap in r²SCAN with a U missed measured ones by 0.5 eV on average, and was about as often too wide as too narrow.", "r²SCAN+U can choose the wrong magnetic order, or give one to a crystal that really has none."], "caution": "The crystal's structure or ground state is in some doubt; see the notes after the results.", "values": {"conductivity_W_per_m_K": 21, "conductivity_by_axis_W_per_m_K": {"a": 22, "b": 22, "c": 19}, "isotopically_pure_conductivity_W_per_m_K": 21, "conductivity_in_100_nm_grains_W_per_m_K": 11, "conductivity_by_axis_within_one_100_nm_grain_W_per_m_K": {"a": 13, "b": 13, "c": 8.7}, "frequency_below_which_heat_is_carried_in_100_nm_grains_cm-1": {"50%": 133, "90%": 275}, "percent_of_heat_by_the_lowest_three_branches_in_100_nm_grains": 38, "lattice_thermal_diffusivity_mm2_per_s": 7.7, "isochoric_heat_capacity_MJ_per_m3_K": 2.73, "heat_carriers": {"median_free_path_nm": 75, "median_speed_km_per_s": 3.4, "median_lifetime_ps": 17, "percent_of_heat_capacity_that_carries_half_the_heat": 1.0}, "frequency_below_which_heat_is_carried_cm-1": {"50%": 75, "90%": 219}, "percent_of_heat_by_frequency_cm-1": {"0 to 50": 31, "50 to 100": 30, "100 to 150": 15, "150 to 200": 12, "200 to 250": 5, "250 to 300": 3, "over 300": 4}, "percent_of_heat_by_branch": {"1": 22, "2": 19, "3": 20, "4": 6, "5": 8, "6": 3, "7 to 30": 23}, "modes_that_carry_the_most_heat": [{"branch": 3, "at": "q = (1/15, 0, 0)", "equivalent_wavevectors": 6, "frequency_cm-1": 52, "speed_km_per_s": 6.6, "lifetime_ps": 67, "percent_of_heat": 5.3}, {"branch": 1, "at": "q = (1/15, 0, 1/5)", "equivalent_wavevectors": 12, "frequency_cm-1": 32, "speed_km_per_s": 3.4, "lifetime_ps": 150, "percent_of_heat": 4.9}, {"branch": 3, "at": "q = (1/15, 0, 1/5)", "equivalent_wavevectors": 12, "frequency_cm-1": 64, "speed_km_per_s": 6.5, "lifetime_ps": 40, "percent_of_heat": 4.8}, {"branch": 2, "at": "q = (1/15, 0, 0)", "equivalent_wavevectors": 6, "frequency_cm-1": 28, "speed_km_per_s": 3.5, "lifetime_ps": 170, "percent_of_heat": 3.8}, {"branch": 1, "at": "q = (1/15, 0, 0)", "equivalent_wavevectors": 6, "frequency_cm-1": 24, "speed_km_per_s": 3.1, "lifetime_ps": 210, "percent_of_heat": 3.5}, {"branch": 2, "at": "q = (1/15, 0, 1/5)", "equivalent_wavevectors": 12, "frequency_cm-1": 33, "speed_km_per_s": 3.5, "lifetime_ps": 96, "percent_of_heat": 3.3}, {"branch": 3, "at": "q = (0, 0, 1/5)", "equivalent_wavevectors": 2, "frequency_cm-1": 37, "speed_km_per_s": 6.7, "lifetime_ps": 120, "percent_of_heat": 2.3}, {"branch": 2, "at": "q = (0, 0, 1/5)", "equivalent_wavevectors": 2, "frequency_cm-1": 21, "speed_km_per_s": 3.8, "lifetime_ps": 380, "percent_of_heat": 2.3}], "heat_capacity_weighted_anharmonic_linewidth_percent_of_frequency": 1.5, "cubic_forces_at_classical_thermal_displacements_percent_of_harmonic": 15, "four_phonon_percent_of_heat_carrying_phonons_scattering": 3, "tunnelling_percent_of_conductivity": 1}, "structure": {"cell": {"a": 3.342, "c": 12.221}, "sites": [["Fe", "2c", "1/3", "2/3", 0.25], ["In", "2a", 0, 0, 0], ["O", "2b", 0, 0, 0.25], ["O", "4f", "1/3", "2/3", 0.0856]], "relaxed_in": "r²SCAN+U (U = 2.5 eV on Fe)", "starting_structure": "a measured one from the Crystallography Open Database"}, "ground_state": {"method": "r²SCAN+U", "program": "dft", "energy_above_hull_meV_per_atom": 11, "magnetic_order": "antiferromagnetic"}, "notes_on_the_results": {"notes": ["The forces are those of the antiferromagnetic state that was calculated, at 0 K. Its spins then have less symmetry than the crystal, so the fit averages the force constants over their domains, and misses the harmonic forces by 2.2%. Heat that the spins carry is left out, and so is their scattering of phonons. That scattering would lower the lattice's part, above all where the spins are disordered. In our test at 300 K, MnF₂, MnO and MnTe, and NiO and Fe₂O₃ with a U, came out at 0.7 to 1.4 times their measured conductivities, but Cr₂O₃ at 3.4 times.", "The conductivity would be 3% higher without four-phonon scattering, and unchanged in the relaxation-time approximation.", "Our own correction for the longest sound waves, which phono3py's mesh samples poorly, gives 13% of the conductivity.", "By the fitted force constants, the lowest optical mode at Γ is 80 cm⁻¹, moving the atoms mostly perpendicular to c, with 85% of its kinetic energy on In and 15% on O (15% on O2); and the lowest mode of the waves that double the cell, at A, is 50 cm⁻¹, moving the atoms mostly perpendicular to c, with 58% of its kinetic energy on In, 22% on Fe and 20% on O (14% on O2).", "A separate calculation of its harmonic spectrum, by frozen waves, found no imaginary mode at its own wavevectors.", "The remaining notes are on the crystal's structure and ground state.", "A non-collinear magnetic order, of which none was calculated, is likely to be lower.", "In its magnetic order, a distortion shifts atoms by up to 0.02 Å, which is averaged out in the structure that is given."]}, "run_times": {"this_property": ["Drawing of randomly displaced supercells: 2 s on 4 vCPUs (Intel Xeon).", "r²SCAN+U single point, 22 runs (spin-polarised): from 21 s (120 atoms, 2 k-points) to 3.2 min (200 atoms, 6 k-points) on 16 vCPUs (AMD EPYC), summing to 28 min.", "PBEsol+U single point (40 atoms, 24 k-points, spin-polarised): 25 s on 4 vCPUs (AMD EPYC).", "PBEsol+U single point (40 atoms, 80 k-points, spin-polarised): 25 s on 16 vCPUs (AMD EPYC).", "PBEsol+U relaxation (40 atoms, 24 k-points, spin-polarised, 6 steps): 21 s on 16 vCPUs (AMD EPYC).", "PBEsol+U single point with band energies, 3 runs (40 atoms, 80 k-points, spin-polarised): from 23 s (bands at 6 k-points) to 50 s (bands at 58 k-points) on 16 vCPUs (AMD EPYC), summing to 1.7 min.", "PBEsol+U DFPT permittivity and Born charges with their ground state (40 atoms, 48 k-points, 192-point k-mesh for the field's response in a reduced basis, spin-polarised): 10 min on 32 vCPUs (AMD EPYC).", "phono3py and FourPhonon, phonon Boltzmann transport with three-phonon scattering and randomly sampled four-phonon processes, after a fit of force constants to given forces (10 atoms, 1,125 three-phonon q-points): 3.4 min on 16 vCPUs (AMD EPYC).", "Together these used 15 vCPU-hours."]}}